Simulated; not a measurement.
{"formula": "Cu2In2Se3S", "space_group": "C2", "property": "Seebeck coefficient against doping and temperature", "of": {"carriers": "electrons"}, "method": {"name": "Boltzmann equation at a constant relaxation time, on HSE06's bands with spin–orbit coupling, as our own script fitted them to its levels and r²SCAN's", "program": "The DFT code and BoltzTraP2 26.3.1", "known_error": "In our tests on five undoped semimetals at 300 K, it had the wrong sign in two, and missed the measured coefficients by 8 to 79 μV/K, while it gave another, Fe₂VAl, a false gap of about 1 eV. In later tests with the DFT code on ScAs and WSi₂, whose bands overlap by over 1 eV, it had the right signs, and missed their small coefficients by up to 7 μV/K. In our tests on 16 doped crystals with gaps under 1 eV in r²SCAN, it missed 66 measured coefficients by 20 μV/K in the median, and nine in ten by under 70."}, "notes": ["BoltzTraP2 interpolated the bands from 394 k-points that symmetry leaves distinct, and misses further points near the edges by about 2 meV.", "Each mass is that of one parabolic band with as many electrons and the same conductivity or Seebeck coefficient. Those are of the electrons alone, and count the undoped crystal's own among them.", "The values without an axis are for grains of all orientations side by side. In so low a symmetry the axes are the conductivity's principal ones, which are found anew at each doping and temperature.", "While one sign of carrier conducts, the coefficient depends on how the relaxation time changes with energy, and not on its length. The second set of values has scattering in proportion to the density of states, which in doped crystals missed measurements by more, nearly always falling short, and sometimes had the wrong sign.", "The highest power factor is sought among the dopings of 10¹⁷ to 10²¹ per cm³ that give the coefficient the carriers' own sign, and leave the Fermi level within 0.5 eV of the gap.", "Doping only moves the Fermi level in the static crystal's bands, which is crude at 10²¹ per cm³. Phonon drag and polarons are left out, and whether the crystal can be so doped or so heated isn't calculated.", "The remaining notes are on the crystal's structure and ground state.", "r²SCAN puts Cu's and Ag's filled d levels too high, so such a compound's gap is typically 0.6 to 1.1 eV too narrow, and can close."], "caution": "Some of these results are doubtful; see the notes after them.", "structure": {"cell": {"a": 12.878, "b": 5.727, "c": 5.736, "beta": 116.42}, "sites": [["Cu", "4c", 0.118, 0, 0.8516], ["In", "4c", 0.1237, 0.4808, 0.3776], ["Se", "2a", 0, 0.7674, 0], ["Se", "4c", 0.2502, 0.2362, 0.2175], ["S", "2b", 0, 0.215, 0.5]], "relaxed_in": "r²SCAN", "starting_structure": "a calculated one, made by putting other elements into a structure from the Materials Project or the Crystallography Open Database and relaxing it with the learned potential PET-OMat"}, "values": {"net_doping_per_cm3": [1e+18, 1e+19, 1e+20, 1e+21], "seebeck_coefficient_microvolt_per_K": {"300 K": [-205, -69, -22, null], "600 K": [-297, -129, -43, null], "900 K": [-351, -177, -65, null]}, "seebeck_coefficient_with_scattering_by_density_of_states_microvolt_per_K": {"300 K": [-154, -32, -1, null], "600 K": [-235, -73, -3, null], "900 K": [-286, -110, -8, null]}, "seebeck_coefficient_by_axis_microvolt_per_K": {"best conducting": {"300 K": [-205, -69, -22, null], "600 K": [-297, -129, -44, null], "900 K": [-352, -177, -65, null]}, "second": {"300 K": [-206, -69, -22, null], "600 K": [-297, -129, -43, null], "900 K": [-352, -177, -65, null]}, "third": {"300 K": [-205, -69, -21, null], "600 K": [-297, -129, -43, null], "900 K": [-351, -177, -64, null]}}, "conductivity_over_relaxation_time_1e18_per_ohm_m_s": {"300 K": [0.25, 2.1, 13, null], "600 K": [0.22, 2.0, 12, null], "900 K": [0.2, 1.8, 12, null]}, "conductivity_over_relaxation_time_by_axis_1e18_per_ohm_m_s": {"best conducting": {"300 K": [0.27, 2.2, 13, null], "600 K": [0.24, 2.1, 13, null], "900 K": [0.22, 1.9, 13, null]}, "second": {"300 K": [0.26, 2.2, 13, null], "600 K": [0.23, 2.0, 13, null], "900 K": [0.21, 1.9, 12, null]}, "third": {"300 K": [0.23, 1.9, 11, null], "600 K": [0.21, 1.8, 11, null], "900 K": [0.19, 1.7, 11, null]}}, "undoped_seebeck_coefficient_microvolt_per_K": {"600 K": -507, "900 K": -320}, "undoped_seebeck_coefficient_with_scattering_by_density_of_states_microvolt_per_K": {"600 K": -695, "900 K": -451}, "undoped_seebeck_coefficient_by_axis_microvolt_per_K": {"best conducting": {"600 K": -510, "900 K": -324}, "second": {"600 K": -515, "900 K": -327}, "third": {"600 K": -493, "900 K": -307}}, "undoped_conductivity_over_relaxation_time_1e18_per_ohm_m_s": {"600 K": 0.0011, "900 K": 0.033}, "undoped_conductivity_over_relaxation_time_by_axis_1e18_per_ohm_m_s": {"best conducting": {"600 K": 0.0012, "900 K": 0.035}, "second": {"600 K": 0.0011, "900 K": 0.033}, "third": {"600 K": 0.001, "900 K": 0.03}}, "undoped_carriers_of_each_sign_per_cm3": {"600 K": 4200000000000000.0, "900 K": 1.4e+17}, "fermi_level_above_the_conduction_band_bottom_eV": {"300 K": [0.01, 0.15, 0.5, null], "600 K": [-0.04, 0.12, 0.49, null], "900 K": [-0.12, 0.09, 0.48, null]}, "conductivity_mass_in_electron_masses": {"300 K": [0.11, 0.13, 0.22, null], "600 K": [0.13, 0.14, 0.23, null], "900 K": [0.14, 0.15, 0.24, null]}, "seebeck_mass_in_electron_masses": {"300 K": [0.1, 0.11, 0.15, null], "600 K": [0.11, 0.12, 0.16, null], "900 K": [0.12, 0.12, 0.16, null]}, "highest_power_factor_over_relaxation_time_1e10_W_per_m_K2_s": {"300 K": 1.2, "600 K": 3.3, "900 K": 6.0}, "doping_at_that_power_factor_per_cm3": {"300 K": 3e+18, "600 K": 9e+18, "900 K": 2e+19}, "seebeck_coefficient_at_that_power_factor_microvolt_per_K": {"300 K": -135, "600 K": -134, "900 K": -134}, "gap_of_these_bands_eV": 0.85}, "ground_state": {"method": "r²SCAN", "program": "dft", "energy_above_hull_meV_per_atom": 2, "magnetic_order": "none"}, "notes_on_the_results": {"notes": ["The bands are r²SCAN's, corrected by a fit to HSE06's own levels at 59 k-points. Near the edges the fit misses a point that is left out of it by about 12 meV, on average.", "The bands have a gap of 0.85 eV, against a gap of 0.13 eV in r²SCAN with spin–orbit coupling. HSE06 was made self-consistent on a thin k-mesh, which can widen a narrow gap by about 0.05 eV.", "Within 0.3 eV of their bottom, the conduction bands have minima at Γ (one valley). Near the valence band's top the fit misses one of HSE06's own levels by 56 meV.", "The undoped values hang on the gap, and the coefficient above all on the assumption that electrons and holes have the same relaxation time. At 600 K they hold only for a perfect crystal, since a real one's defects can outnumber so few carriers. At 300 K the gap is too wide for the sums to give them.", "A null Seebeck coefficient at one doping is where the Fermi level would lie over 0.5 eV beyond the gap, which wasn't calculated."]}, "run_times": {"this_property": ["r²SCAN+SOC single point with band energies, 10 runs (8 atoms, 96 k-points): from 10 s (bands at 3 k-points) to 42 s (bands at 91 k-points) on 16 vCPUs (AMD EPYC), summing to 4.5 min.", "Gaussian-process model of a hybrid's correction to the bands, 4 runs: 2 to 3 s each on 4 vCPUs (AMD EPYC), summing to 9 s.", "HSE06+SOC single point with band energies, 3 runs (8 atoms, 16 k-points, light settings): from 2.5 min to 3.5 min (both of those: bands at 16 k-points) on 16 vCPUs (AMD EPYC), summing to 9.4 min.", "BoltzTraP2, band interpolation and Boltzmann transport (8 atoms, 10 bands, 394 irreducible k-points): 24 s on 4 vCPUs (AMD EPYC).", "BoltzTraP2, band interpolation and search for valleys (8 atoms, 10 bands, 394 irreducible k-points): 27 s on 4 vCPUs (AMD EPYC).", "Together these used 3.8 vCPU-hours."]}}